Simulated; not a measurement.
{"formula": "NbVW", "space_group": "Cmme", "property": "orbital make-up of the electronic states", "method": {"name": "r²SCAN, with Löwdin's projections of the states", "program": "our DFT code", "known_error": "In our tests on 61 crystals, our DFT code and VASP agreed within 0.05 eV on a centre and 1 point on a share nine times in ten, but another choice of orbitals often changes a share by 10 to 60% of itself, and typically moves a centre by 0.1 eV, or by 0.3 for an early metal's d and 0.7 for a metal's p."}, "notes": ["Our DFT code projects the states on free atoms' orbitals, made orthogonal by Löwdin's method, and our own script averages over energy, so counts and shares are approximate.", "A shell's centre is the mean energy of the middle 80% of its filled states, over all its element's atoms, and its marks are the means around their 10% and 90% points. Its count includes its share of the bonds, so a formally empty shell has one too.", "Energies are from the Fermi level, and states are counted down to −17 eV. A shell may have gaps between its marks, so its centre is a mean and needn't be a level. Weight in a distant band can pull a mark far out, and the centre too.", "Densities of states are of both spins, and are converged to about 5%, except beside narrow peaks and in dips. Those at the Fermi level are averaged over about 0.1 eV, so beside a steep edge they take in its tail.", "The rest of the states lies in shells that aren't named, such as most elements' outer s, or in no orbital, as between the atoms. Most metals' empty p shells aren't projected on, so their neighbours' counts and shares take in part of that weight.", "These states are calculated without spin–orbit coupling, which would split W 5d."], "caution": "The crystal's structure or ground state is in some doubt; see the notes after the results.", "structure": {"cell": {"a": 3.163, "b": 4.483, "c": 13.262}, "sites": [["Nb", "4g", 0, 0.25, 0.0937], ["V", "4g", 0, 0.25, 0.4264], ["W", "4g", 0, 0.25, 0.7307]], "relaxed_in": "r²SCAN", "starting_structure": "a calculated one from the Alexandria database"}, "values": {"filled_shells": {"Nb 4d": {"electrons_per_atom": 4.3, "centre_eV": -1.88, "lower_mark_eV": -3.8, "upper_mark_eV": -0.4}, "V 3d": {"electrons_per_atom": 3.9, "centre_eV": -1.36, "lower_mark_eV": -3.2, "upper_mark_eV": -0.3}, "W 5d": {"electrons_per_atom": 5.0, "centre_eV": -2.38, "lower_mark_eV": -4.2, "upper_mark_eV": -0.6}}, "states_at_the_fermi_level_per_eV_per_atom": 0.93, "mean_states_per_eV_per_atom_in_ranges_from_the_fermi_level": {"−1.5 to 0 eV": 1.37, "−0.3 to 0 eV": 1.13, "0 to 0.3 eV": 0.77, "0 to 1.5 eV": 0.57}, "shares_at_the_fermi_level_percent": {"V 3d": 39, "Nb 4d": 27, "W 5d": 19, "the rest": 15}, "states_at_the_fermi_level_per_eV_per_atom_of_its_element": {"Nb 4d": 0.75, "V 3d": 1.1, "W 5d": 0.53}}, "ground_state": {"method": "r²SCAN", "program": "our DFT code", "energy_above_hull_meV_per_atom": 62, "magnetic_order": "none"}, "notes_on_the_results": {"notes": ["Within 1.5 eV of the Fermi level the density of states, per eV and atom and averaged over about 0.1 eV, is highest (1.58) at −0.60 eV. It stays above half of that from −2.58 to +0.13 eV, which reaches beyond those 1.5 eV. Within 1.5 eV of the Fermi level it is lowest (0.42) at +0.70 eV.", "The remaining notes are on the crystal's structure and ground state.", "Another structure of this formula, one built by analogy with a form of NbVCr, in space group Imma, lies 49 meV per atom below the crystal."]}, "run_times": {"this_property": ["Our DFT code, r²SCAN single point with density of states (6 atoms, 588 k-points, 3,125-point k-mesh for the density of states): 19 s on 16 vCPUs (Intel Xeon)."]}}